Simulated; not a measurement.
{"material": "Nb₆C₅ on SiGe(110)", "family": "metallic compounds on silicon and germanium", "design": {"semiconductor": "SiGe", "face": "(110)", "contact": "Nb6C5"}, "name": "Nb₆C₅ on SiGe(110)", "semiconductor": "SiGe", "semiconductor_face": "(110)", "contact": "Nb6C5", "contact_structure": "relaxed from COD 1536531", "contact_space_group": "C2/m", "spin": "none, so any magnetic order is left out", "terminating_element": null, "segregated_element": null, "method": "Periodic cells of alternating semiconductor and contact, each with two interfaces and its own orientation of the contact, which takes the strain. The learned potential PET-MAD chose each cell's endings and arrangement. Our DFT code then relaxed all but the semiconductor's middle in r²SCAN (PAW, 480 eV). A barrier joins r²SCAN's Fermi level to the bulk's HSE06 band edges through the electrostatic potential in that middle, with spin–orbit coupling in the valence edge. It and the interface energy are means of the cell's two interfaces. The interface energy is against the bulk semiconductor and the strained contact, whose strain energy is the learned potential's, at the chemical potentials given, which are in the middle of any range that is left free, and against the pure element for any added atoms. That with no reservoir has each cell at the potentials that favour it least, of those that the two crystals allow. A relaxation has settled once its forces are under 0.12 eV/Å and the next step promises under 0.03 eV, or once they are under 0.35 eV/Å and two steps have gained under 0.03 eV.", "check_against_measurements": {"summary": "This method failed its comparison with measurements on such contacts. Against published barriers of 12 compound contacts on Si and Ge, half of them sputtered nitrides and most with one reading, it was 0.30 eV off (root mean square). The difference between two contacts was 0.36 eV off, which is worse than the 0.26 eV of predicting none, and had the right sign in only 7 of 18 pairs that differ by 0.2 eV or more. Three of the nitrides, including the worst miss, had an amorphous layer at the interface, which the calculation lacks, but it fails without them too. SiGe and interface energies are unchecked. So these values are this method's, and aren't known to be a real contact's.", "properties": {}}, "notes": ["every interface is clean and at 0 K; the search lets the outer 3 to 4 Å of each crystal mix, which for a reactive metal can take up most or all of the contact, as that may be only 11 Å thick", "the search is short and can miss the lowest arrangement, and the barriers have no image lowering or band bending", "the k-mesh is shifted to leave out the zone's centre, so states at a band's very edge aren't sampled; a negative barrier means that the Fermi level lies in the band, and its size is rough", "VASP supplied the band edges' small steps from the k-mesh to the true extrema, and the spin–orbit shift", "SiGe is an ordered crystal, which stands for the alloy with equal parts"], "electron_barrier_eV": 0.62, "hole_barrier_eV": 0.41, "hse06_band_gap_eV": 1.03, "interface_energy_J_per_m2": 1.0, "interface_energy_with_no_reservoir_J_per_m2": 1.55, "values_are": "means over the cells", "cells_without_a_result": 0, "barrier_standard_error_eV": 0.11, "barrier_standard_error_is": "from these cells' scatter", "chemical_potentials_against_the_elements_eV": {"Si": 0.01, "Ge": 0.01, "Nb": -0.69, "C": -0.83}, "cells": [{"contact_face": "(001)", "contact_strains_percent": [3.1, 1.1], "area_angstrom2": 108.7, "formula": "C52Ge65Nb74Si65", "electron_barrier_eV": 0.44, "hole_barrier_eV": 0.59, "interface_energy_J_per_m2": 0.81, "rough_electron_barriers_at_the_semiconductors_upper_and_lower_faces_from_the_field_in_its_middle_eV": [0.37, 0.51], "k_mesh": [6, 2, 1], "largest_force_eV_per_angstrom": 0.074, "relaxation_settled": true, "thickest_mixed_layer_angstrom": 0.5, "contact_atoms": 126, "contact_atoms_over_3.6_angstrom_from_the_semiconductors": 84, "structure_from_the_learned_potential": {"lattice_angstrom": [[0.0, 5.545, 0.0], [-19.603, 0.0, 0.0], [7.326, -0.713, 40.592]], "species": ["Nb", "Nb", "Nb", "Nb", "Nb", "Nb", "Nb", "Nb", "Nb", "Nb", "Nb", "Nb", "C", "C", "C", "C", "C", "C", "C", "C", "C", "C", "C", "C", "Nb", "Nb", "Nb", "Nb", "Nb", "Nb", "Nb", "Nb", "Nb", "Nb", "Nb", "Nb", "Ge", "Ge", "Si", "Si", "Si", "Si", "Si", "Ge", "Ge", "Ge", "Si", "Si", "Ge", "Ge", "Ge", "Ge", "Ge", "Si", "Si", "Si", "Si", "Si", "Ge", "Ge", "Si", "Si", "Ge", "Ge", "Si", "Ge", "Si", "Si", "Si", "Si", "Si", "Ge", "Ge", "Ge", "Ge", "Ge", "Si", "Si", "Si", "Si", "Si", "Ge", "Ge", "Ge", "Ge", "Ge", "Si", "Si", "Si", "Si", "Si", "Ge", "Ge", "Ge", "Ge", "Ge", "Si", "Si", "Si", "Si", "Si", "Ge", "Ge", "Ge", "Ge", "Ge", "Si", "Si", "Si", "Si", "Si", "Ge", "Ge", "Ge", "Ge", "Ge", "Si", "Si", "Si", "Si", "Si", "Ge", "Ge", "Ge", "Ge", "Ge", "Si", "Si", "Si", "Si", "Si", "Ge", "Ge", "Ge", "Ge", "Ge", "Ge", "Si", "Ge", "Ge", "Si", "Ge", "Si", "Ge", "Si", "Si", "Ge", "Si", "Si", "Ge", "Si", "Ge", "Ge", "Si", "Si", "Ge", "Nb", "Nb", "Ge", "Si", "Ge", "Ge", "Ge", "Si", "Ge", "Si", "Si", "Si", "Nb", "Nb", "Nb", "Nb", "Nb", "Nb", "Nb", "Nb", "Nb", "Nb", "Nb", "Nb", "C", "C", "C", "C", "C", "C", "C", "C", "C", "C", "C", "C", "Nb", "Nb", "Nb", "Nb", "Nb", "Nb", "Nb", "Nb", "Nb", "Nb", "Nb", "Nb", "C", "C", "C", "C", "C", "C", "C", "C", "Nb", "Nb", "Nb", "Nb", "Nb", "Nb", "Nb", "Nb", "Nb", "Nb", "Nb", "Nb", "C", "C", "C", "C", "C", "C", "C", "C", "C", "C", "C", "C", "Nb", "Nb", "Nb", "Nb", "Nb", "Nb", "Nb", "Nb", "Nb", "Nb", "Nb", "Nb", "C", "C", "C", "C", "C", "C", "C", "C"], "cartesian_positions_angstrom": [[-13.96, 5.161, -16.448], [-17.384, 5.163, -16.44], [-18.82, 2.366, -16.436], [-10.787, 5.279, -16.42], [-0.96, 5.276, -16.416], [-12.523, 2.37, -16.43], [-9.023, 2.311, -16.383], [-15.673, 2.538, -16.401], [-2.72, 2.312, -16.372], [-4.125, 5.087, -16.333], [-5.876, 2.485, -16.318], [-7.619, 5.09, -16.328], [-12.434, 4.315, -15.205], [-18.908, 4.315, -15.201], [-17.272, 1.53, -15.187], [-14.069, 1.531, -15.185], [-15.672, 4.266, -15.18], [-0.926, 1.425, -15.148], [-10.818, 1.426, -15.15], [-2.573, 4.249, -15.119], [-9.167, 4.251, -15.119], [-7.513, 1.409, -15.071], [-4.231, 1.408, -15.068], [-5.872, 4.223, -15.058], [-10.812, 3.311, -14.158], [-0.924, 3.309, -14.155], [-15.67, 0.572, -13.982], [-5.869, 0.528, -13.958], [-12.498, 0.588, -13.987], [-18.844, 0.592, -13.987], [-14.018, 3.401, -13.979], [-17.324, 3.398, -13.978], [-4.178, 3.251, -13.903], [-7.565, 3.249, -13.904], [-2.537, 0.565, -13.904], [-9.206, 0.566, -13.904], [-0.387, 4.663, -12.027], [-11.331, 4.661, -12.025], [-9.493, 2.695, -11.977], [-2.248, 2.703, -11.977], [-14.414, 1.864, -11.957], [-16.944, 1.856, -11.956], [-5.871, 2.712, -11.936], [-15.674, 4.097, -11.872], [-4.027, 4.741, -11.826], [-7.727, 4.74, -11.827], [-0.096, 5.57, -9.86], [-11.652, 5.57, -9.863], [-1.997, 1.541, -9.838], [-9.751, 1.542, -9.836], [-5.875, 1.6, -9.78], [-13.761, 1.152, -9.785], [-17.59, 1.152, -9.78], [-7.795, 0.171, -9.711], [-3.956, 0.172, -9.71], [-15.676, 5.227, -9.733], [-13.686, 2.667, -7.894], [-17.669, 2.669, -7.894], [-0.001, 4.146, -7.898], [-11.75, 4.147, -7.9], [-1.98, 2.831, -7.838], [-9.774, 2.832, -7.837], [-7.836, 4.244, -7.808], [-3.915, 4.244, -7.808], [-5.877, 2.892, -7.798], [-15.676, 3.966, -7.765], [-11.756, -0.027, -5.907], [-7.842, 0.049, -5.849], [-3.916, 0.049, -5.849], [-0.002, -0.026, -5.906], [-15.68, -0.038, -5.903], [-13.703, 1.353, -5.883], [-9.811, 1.404, -5.894], [-5.878, 1.426, -5.887], [-1.945, 1.404, -5.894], [-17.653, 1.353, -5.884], [-9.802, 2.772, -3.921], [-5.881, 2.772, -3.921], [-1.96, 2.772, -3.921], [-17.643, 2.772, -3.921], [-13.722, 2.772, -3.921], [-11.762, 4.158, -3.921], [-7.841, 4.158, -3.921], [-3.921, 4.158, -3.921], [0.0, 4.158, -3.921], [-15.682, 4.158, -3.921], [-7.841, 0.0, -1.96], [-3.921, 0.0, -1.96], [0.0, 0.0, -1.96], [-15.682, 0.0, -1.96], [-11.762, 0.0, -1.96], [-9.802, 1.386, -1.96], [-5.881, 1.386, -1.96], [-1.96, 1.386, -1.96], [-17.643, 1.386, -1.96], [-13.722, 1.386, -1.96], [-5.881, 2.772, 0.0], [-1.96, 2.772, 0.0], [-17.643, 2.772, 0.0], [-13.722, 2.772, 0.0], [-9.802, 2.772, 0.0], [-7.841, 4.158, 0.0], [-3.921, 4.158, 0.0], [0.0, 4.158, 0.0], [-15.682, 4.158, 0.0], [-11.762, 4.158, 0.0], [-3.921, 0.0, 1.96], [0.0, 0.0, 1.96], [-15.682, 0.0, 1.96], [-11.762, 0.0, 1.96], [-7.841, 0.0, 1.96], [-5.881, 1.386, 1.96], [-1.96, 1.386, 1.96], [-17.643, 1.386, 1.96], [-13.722, 1.386, 1.96], [-9.802, 1.386, 1.96], [-1.96, 2.772, 3.921], [-17.643, 2.772, 3.921], [-13.722, 2.772, 3.921], [-9.802, 2.772, 3.921], [-5.881, 2.772, 3.921], [-3.921, 4.158, 3.921], [0.0, 4.158, 3.921], [-15.682, 4.158, 3.921], [-11.762, 4.158, 3.921], [-7.841, 4.158, 3.921], [-0.018, -0.049, 5.896], [-15.696, 0.016, 5.87], [-11.741, 0.058, 5.851], [-7.833, 0.004, 5.904], [-3.938, -0.027, 5.898], [-1.967, 1.338, 5.864], [-17.672, 1.355, 5.862], [-13.719, 1.399, 5.88], [-9.776, 1.435, 5.91], [-5.888, 1.393, 5.911], [-15.734, 4.116, 7.776], [-13.693, 2.881, 7.771], [-3.908, 4.042, 7.807], [-0.037, 4.05, 7.831], [-9.796, 2.905, 7.837], [-11.743, 4.286, 7.832], [-17.675, 2.71, 7.829], [-7.812, 4.227, 7.926], [-1.974, 2.65, 7.859], [-5.884, 2.742, 7.921], [-17.696, 1.28, 9.755], [-3.9, 5.325, 9.785], [-11.784, 0.196, 9.789], [-1.975, 1.195, 9.773], [-0.016, 5.373, 9.814], [-13.661, 1.74, 9.837], [-9.805, 1.657, 9.841], [-7.874, 0.18, 9.85], [-15.81, 5.255, 9.886], [-5.767, 1.31, 9.871], [-13.861, 5.087, 11.608], [-15.672, 1.821, 11.649], [-3.728, 4.239, 11.944], [-2.44, 2.054, 11.949], [-11.064, 5.102, 11.987], [-0.057, 4.454, 12.011], [-16.528, 4.412, 12.008], [-9.829, 2.804, 12.025], [-8.078, 4.899, 12.042], [-5.037, 1.969, 12.087], [-13.187, 2.536, 12.097], [-18.266, 1.559, 12.162], [-18.093, 3.463, 13.965], [-11.625, 3.466, 13.977], [-1.819, 3.589, 13.971], [-3.521, 0.752, 13.974], [-13.218, 0.739, 14.013], [-6.738, 0.756, 14.046], [-16.484, 0.699, 14.044], [-9.928, 0.758, 14.09], [-14.865, 3.498, 14.096], [-0.158, 0.745, 14.093], [-8.377, 3.467, 14.128], [-5.126, 3.526, 14.172], [-0.196, 2.615, 15.176], [-1.846, 5.398, 15.182], [-3.475, 2.618, 15.191], [-11.588, 5.357, 15.223], [-18.17, 5.351, 15.211], [-5.128, 5.407, 15.224], [-14.853, 5.36, 15.238], [-16.503, 2.578, 15.243], [-6.738, 2.566, 15.254], [-8.36, 5.355, 15.269], [-13.267, 2.587, 15.267], [-9.996, 2.56, 15.294], [-1.942, 1.747, 16.423], [-0.189, 4.329, 16.441], [-13.125, 4.498, 16.461], [-9.995, 4.32, 16.472], [-3.347, 4.513, 16.45], [-18.057, 1.73, 16.47], [-11.729, 1.726, 16.484], [-14.884, 1.542, 16.486], [-16.645, 4.491, 16.484], [-5.085, 1.574, 16.491], [-6.829, 4.496, 16.501], [-8.251, 1.702, 16.518], [-1.819, 3.529, 17.755], [-16.534, 0.741, 17.781], [-11.629, 3.513, 17.788], [-6.71, 0.746, 17.791], [-18.173, 3.529, 17.771], [-13.269, 0.746, 17.787], [-8.364, 3.531, 17.795], [-3.446, 0.765, 17.764], [-0.185, 2.725, 19.072], [-14.899, 5.487, 19.089], [-9.988, 2.724, 19.084], [-5.073, 5.5, 19.073], [-1.928, 5.315, 19.069], [-16.646, 2.534, 19.087], [-11.748, 5.311, 19.081], [-6.823, 2.55, 19.082], [-18.048, 5.311, 19.162], [-13.155, 2.541, 19.161], [-8.243, 5.325, 19.159], [-3.326, 2.549, 19.143], [-0.18, 4.441, 20.341], [-14.9, 1.67, 20.343], [-9.987, 4.46, 20.323], [-5.066, 1.684, 20.324], [-16.529, 4.44, 20.354], [-11.63, 1.678, 20.334], [-6.707, 4.461, 20.326], [-1.804, 1.675, 20.334], [-18.156, 1.674, 20.354], [-13.267, 4.448, 20.344], [-8.348, 1.686, 20.336], [-3.431, 4.454, 20.334], [-0.288, 0.802, 21.528], [-15.004, 3.575, 21.538], [-10.09, 0.822, 21.501], [-5.176, 3.594, 21.499], [-16.409, 0.803, 21.61], [-11.509, 3.594, 21.579], [-6.596, 0.83, 21.574], [-1.688, 3.581, 21.604], [-18.154, 3.385, 21.625], [-13.262, 0.633, 21.6], [-8.347, 3.423, 21.579], [-3.437, 0.638, 21.591], [-0.164, 2.578, 22.931], [-14.892, 5.355, 22.911], [-9.97, 2.62, 22.869], [-5.073, 5.388, 22.871], [-16.529, 2.586, 22.935], [-11.61, 5.396, 22.875], [-6.712, 2.632, 22.868], [-1.797, 5.366, 22.907]]}, "structure_relaxed_in_r2scan": {"lattice_angstrom": [[0.0, 5.545, 0.0], [-19.603, 0.0, 0.0], [7.321, -0.672, 40.593]], "species": ["Nb", "Nb", "Nb", "Nb", "Nb", "Nb", "Nb", "Nb", "Nb", "Nb", "Nb", "Nb", "C", "C", "C", "C", "C", "C", "C", "C", "C", "C", "C", "C", "Nb", "Nb", "Nb", "Nb", "Nb", "Nb", "Nb", "Nb", "Nb", "Nb", "Nb", "Nb", "Ge", "Ge", "Si", "Si", "Si", "Si", "Si", "Ge", "Ge", "Ge", "Si", "Si", "Ge", "Ge", "Ge", "Ge", "Ge", "Si", "Si", "Si", "Si", "Si", "Ge", "Ge", "Si", "Si", "Ge", "Ge", "Si", "Ge", "Si", "Si", "Si", "Si", "Si", "Ge", "Ge", "Ge", "Ge", "Ge", "Si", "Si", "Si", "Si", "Si", "Ge", "Ge", "Ge", "Ge", "Ge", "Si", "Si", "Si", "Si", "Si", "Ge", "Ge", "Ge", "Ge", "Ge", "Si", "Si", "Si", "Si", "Si", "Ge", "Ge", "Ge", "Ge", "Ge", "Si", "Si", "Si", "Si", "Si", "Ge", "Ge", "Ge", "Ge", "Ge", "Si", "Si", "Si", "Si", "Si", "Ge", "Ge", "Ge", "Ge", "Ge", "Si", "Si", "Si", "Si", "Si", "Ge", "Ge", "Ge", "Ge", "Ge", "Ge", "Si", "Ge", "Ge", "Si", "Ge", "Si", "Ge", "Si", "Si", "Ge", "Si", "Si", "Ge", "Si", "Ge", "Ge", "Si", "Si", "Ge", "Nb", "Nb", "Ge", "Si", "Ge", "Ge", "Ge", "Si", "Ge", "Si", "Si", "Si", "Nb", "Nb", "Nb", "Nb", "Nb", "Nb", "Nb", "Nb", "Nb", "Nb", "Nb", "Nb", "C", "C", "C", "C", "C", "C", "C", "C", "C", "C", "C", "C", "Nb", "Nb", "Nb", "Nb", "Nb", "Nb", "Nb", "Nb", "Nb", "Nb", "Nb", "Nb", "C", "C", "C", "C", "C", "C", "C", "C", "Nb", "Nb", "Nb", "Nb", "Nb", "Nb", "Nb", "Nb", "Nb", "Nb", "Nb", "Nb", "C", "C", "C", "C", "C", "C", "C", "C", "C", "C", "C", "C", "Nb", "Nb", "Nb", "Nb", "Nb", "Nb", "Nb", "Nb", "Nb", "Nb", "Nb", "Nb", "C", "C", "C", "C", "C", "C", "C", "C"], "cartesian_positions_angstrom": [[-13.964, 5.112, -16.49], [-17.392, 5.118, -16.467], [-18.824, 2.333, -16.462], [-10.811, 5.261, -16.441], [-0.953, 5.269, -16.43], [-12.528, 2.337, -16.452], [-9.031, 2.264, -16.411], [-15.678, 2.496, -16.484], [-2.726, 2.267, -16.377], [-4.108, 5.037, -16.362], [-5.886, 2.438, -16.376], [-7.651, 5.038, -16.353], [-12.454, 4.268, -15.208], [-18.902, 4.27, -15.199], [-17.263, 1.515, -15.236], [-14.089, 1.517, -15.235], [-15.673, 4.255, -15.254], [-0.916, 1.425, -15.177], [-10.838, 1.422, -15.187], [-2.555, 4.193, -15.142], [-9.198, 4.198, -15.144], [-7.512, 1.374, -15.114], [-4.251, 1.373, -15.099], [-5.88, 4.131, -15.088], [-10.829, 3.29, -14.15], [-0.921, 3.294, -14.143], [-15.672, 0.592, -14.047], [-5.887, 0.461, -14.014], [-12.489, 0.55, -14.003], [-18.867, 0.558, -13.99], [-14.081, 3.357, -14.037], [-17.269, 3.35, -14.045], [-4.22, 3.185, -13.869], [-7.546, 3.19, -13.882], [-2.524, 0.546, -13.908], [-9.241, 0.55, -13.912], [-0.658, 4.841, -12.041], [-11.089, 4.825, -12.048], [-9.472, 2.479, -12.02], [-2.279, 2.479, -12.016], [-14.43, 1.852, -11.962], [-16.974, 1.843, -11.971], [-5.878, 2.153, -12.075], [-15.687, 4.098, -11.886], [-3.73, 4.816, -11.893], [-7.986, 4.835, -11.905], [-0.152, 5.594, -9.836], [-11.608, 5.591, -9.846], [-2.04, 1.558, -9.767], [-9.719, 1.556, -9.772], [-5.879, 1.503, -9.778], [-13.748, 1.161, -9.79], [-17.618, 1.165, -9.784], [-7.818, 0.106, -9.694], [-3.938, 0.105, -9.692], [-15.685, 5.26, -9.729], [-13.687, 2.68, -7.89], [-17.676, 2.682, -7.886], [-0.012, 4.16, -7.888], [-11.749, 4.16, -7.893], [-1.987, 2.845, -7.79], [-9.774, 2.842, -7.793], [-7.83, 4.216, -7.789], [-3.931, 4.218, -7.786], [-5.879, 2.849, -7.814], [-15.682, 3.978, -7.774], [-11.762, -0.022, -5.899], [-7.835, 0.041, -5.848], [-3.927, 0.043, -5.846], [0.002, -0.02, -5.897], [-15.681, -0.032, -5.904], [-13.705, 1.361, -5.885], [-9.81, 1.392, -5.88], [-5.881, 1.423, -5.878], [-1.951, 1.392, -5.879], [-17.658, 1.361, -5.883], [-9.802, 2.772, -3.921], [-5.881, 2.772, -3.921], [-1.96, 2.772, -3.921], [-17.643, 2.772, -3.921], [-13.722, 2.772, -3.921], [-11.762, 4.158, -3.921], [-7.841, 4.158, -3.921], [-3.921, 4.158, -3.921], [0.0, 4.158, -3.921], [-15.682, 4.158, -3.921], [-7.841, 0.0, -1.96], [-3.921, 0.0, -1.96], [0.0, 0.0, -1.96], [-15.682, 0.0, -1.96], [-11.762, 0.0, -1.96], [-9.802, 1.386, -1.96], [-5.881, 1.386, -1.96], [-1.96, 1.386, -1.96], [-17.643, 1.386, -1.96], [-13.722, 1.386, -1.96], [-5.881, 2.772, 0.0], [-1.96, 2.772, 0.0], [-17.643, 2.772, 0.0], [-13.722, 2.772, 0.0], [-9.802, 2.772, 0.0], [-7.841, 4.158, 0.0], [-3.921, 4.158, 0.0], [0.0, 4.158, 0.0], [-15.682, 4.158, 0.0], [-11.762, 4.158, 0.0], [-3.921, 0.0, 1.96], [0.0, 0.0, 1.96], [-15.682, 0.0, 1.96], [-11.762, 0.0, 1.96], [-7.841, 0.0, 1.96], [-5.881, 1.386, 1.96], [-1.96, 1.386, 1.96], [-17.643, 1.386, 1.96], [-13.722, 1.386, 1.96], [-9.802, 1.386, 1.96], [-1.96, 2.772, 3.921], [-17.643, 2.772, 3.921], [-13.722, 2.772, 3.921], [-9.802, 2.772, 3.921], [-5.881, 2.772, 3.921], [-3.921, 4.158, 3.921], [0.0, 4.158, 3.921], [-15.682, 4.158, 3.921], [-11.762, 4.158, 3.921], [-7.841, 4.158, 3.921], [-0.0, -0.04, 5.896], [-15.691, 0.008, 5.884], [-11.748, 0.044, 5.85], [-7.823, 0.002, 5.881], [-3.921, -0.016, 5.881], [-1.951, 1.344, 5.857], [-17.658, 1.371, 5.877], [-13.721, 1.393, 5.882], [-9.776, 1.409, 5.888], [-5.88, 1.385, 5.888], [-15.712, 4.139, 7.826], [-13.698, 2.849, 7.793], [-3.898, 4.064, 7.784], [-0.03, 4.09, 7.854], [-9.786, 2.879, 7.79], [-11.74, 4.24, 7.81], [-17.661, 2.739, 7.842], [-7.803, 4.198, 7.868], [-1.961, 2.68, 7.828], [-5.864, 2.75, 7.867], [-17.7, 1.292, 9.77], [-3.901, 5.374, 9.74], [-11.695, 0.108, 9.757], [-1.996, 1.272, 9.766], [-0.039, 5.418, 9.844], [-13.555, 1.686, 9.864], [-9.769, 1.603, 9.776], [-7.841, 0.141, 9.764], [-15.755, 5.334, 9.904], [-5.765, 1.336, 9.811], [-13.799, 5.191, 11.651], [-15.687, 1.904, 11.704], [-3.82, 4.344, 11.942], [-2.616, 2.137, 11.907], [-10.851, 4.926, 11.867], [-0.132, 4.48, 12.038], [-16.449, 4.468, 12.029], [-9.759, 2.687, 11.964], [-8.051, 4.996, 12.006], [-5.224, 1.949, 12.084], [-13.159, 2.533, 12.068], [-18.311, 1.691, 12.127], [-18.111, 3.507, 13.959], [-11.602, 3.517, 13.956], [-1.856, 3.629, 13.907], [-3.565, 0.756, 13.926], [-13.282, 0.803, 14.031], [-6.728, 0.766, 14.007], [-16.49, 0.76, 14.016], [-9.993, 0.721, 14.074], [-14.884, 3.57, 14.118], [-0.145, 0.77, 14.113], [-8.403, 3.503, 14.086], [-5.142, 3.525, 14.175], [-0.218, 2.646, 15.163], [-1.841, 5.427, 15.149], [-3.517, 2.642, 15.186], [-11.622, 5.385, 15.201], [-18.207, 5.396, 15.22], [-5.146, 5.397, 15.226], [-14.895, 5.415, 15.271], [-16.517, 2.628, 15.236], [-6.767, 2.593, 15.224], [-8.403, 5.358, 15.242], [-13.273, 2.646, 15.257], [-10.02, 2.58, 15.259], [-1.971, 1.783, 16.393], [-0.206, 4.34, 16.43], [-13.143, 4.537, 16.453], [-10.03, 4.346, 16.469], [-3.346, 4.558, 16.419], [-18.051, 1.782, 16.452], [-11.736, 1.762, 16.471], [-14.902, 1.592, 16.487], [-16.67, 4.543, 16.476], [-5.111, 1.566, 16.462], [-6.865, 4.516, 16.493], [-8.283, 1.727, 16.47], [-1.844, 3.544, 17.738], [-16.559, 0.773, 17.783], [-11.658, 3.53, 17.774], [-6.745, 0.76, 17.77], [-18.197, 3.554, 17.77], [-13.286, 0.781, 17.782], [-8.389, 3.539, 17.77], [-3.463, 0.779, 17.744], [-0.206, 2.745, 19.061], [-14.914, 5.505, 19.069], [-10.001, 2.738, 19.06], [-5.088, 5.509, 19.049], [-1.944, 5.323, 19.039], [-16.663, 2.552, 19.073], [-11.755, 5.325, 19.055], [-6.836, 2.556, 19.046], [-18.06, 5.332, 19.161], [-13.177, 2.565, 19.152], [-8.265, 5.337, 19.14], [-3.342, 2.559, 19.126], [-0.189, 4.457, 20.327], [-14.903, 1.691, 20.328], [-9.995, 4.49, 20.292], [-5.078, 1.702, 20.287], [-16.546, 4.458, 20.344], [-11.652, 1.697, 20.319], [-6.72, 4.486, 20.296], [-1.819, 1.691, 20.308], [-18.185, 1.688, 20.34], [-13.291, 4.461, 20.327], [-8.377, 1.698, 20.31], [-3.46, 4.465, 20.312], [-0.308, 0.815, 21.502], [-15.026, 3.591, 21.511], [-10.109, 0.845, 21.471], [-5.192, 3.609, 21.464], [-16.423, 0.819, 21.609], [-11.524, 3.623, 21.56], [-6.62, 0.855, 21.555], [-1.721, 3.6, 21.595], [-18.175, 3.4, 21.611], [-13.285, 0.646, 21.579], [-8.367, 3.457, 21.536], [-3.45, 0.66, 21.563], [-0.183, 2.586, 22.905], [-14.896, 5.368, 22.893], [-9.991, 2.643, 22.829], [-5.082, 5.401, 22.834], [-16.528, 2.603, 22.912], [-11.622, 5.416, 22.847], [-6.707, 2.661, 22.824], [-1.808, 5.381, 22.88]]}}, {"contact_face": "(010)", "contact_strains_percent": [1.4, 0.9], "area_angstrom2": 87.0, "formula": "C42Ge55Nb60Si54", "electron_barrier_eV": 0.76, "hole_barrier_eV": 0.28, "interface_energy_J_per_m2": 0.99, "rough_electron_barriers_at_the_semiconductors_upper_and_lower_faces_from_the_field_in_its_middle_eV": [0.64, 0.87], "k_mesh": [6, 2, 1], "largest_force_eV_per_angstrom": 0.075, "relaxation_settled": true, "thickest_mixed_layer_angstrom": 0.0, "contact_atoms": 102, "contact_atoms_over_3.6_angstrom_from_the_semiconductors": 68, "structure_from_the_learned_potential": {"lattice_angstrom": [[0.0, 5.545, 0.0], [-15.682, 0.0, 0.0], [-6.432, -0.924, 41.325]], "species": ["C", "C", "C", "C", "C", "C", "Nb", "Nb", "Nb", "Nb", "Nb", "Nb", "Nb", "Nb", "Nb", "Nb", "Nb", "Nb", "C", "C", "C", "C", "C", "C", "Nb", "Nb", "Nb", "Nb", "Nb", "Nb", "Si", "Si", "Ge", "Ge", "Ge", "Si", "Si", "Ge", "Ge", "Ge", "Si", "Si", "Ge", "Ge", "Ge", "Si", "Si", "Si", "Ge", "Si", "Ge", "Si", "Si", "Ge", "Ge", "Si", "Si", "Si", "Si", "Ge", "Ge", "Ge", "Ge", "Si", "Si", "Si", "Si", "Ge", "Ge", "Ge", "Ge", "Si", "Si", "Si", "Si", "Ge", "Ge", "Ge", "Ge", "Si", "Si", "Si", "Si", "Ge", "Ge", "Ge", "Ge", "Si", "Si", "Si", "Si", "Ge", "Ge", "Ge", "Ge", "Si", "Si", "Si", "Si", "Ge", "Ge", "Ge", "Ge", "Si", "Si", "Si", "Si", "Ge", "Ge", "Ge", "Ge", "Ge", "Si", "Ge", "Ge", "Si", "Si", "Ge", "Si", "Si", "Si", "Ge", "Ge", "Ge", "Si", "Ge", "Si", "Ge", "Si", "Ge", "Ge", "Si", "Si", "Ge", "Ge", "Ge", "Si", "Si", "Si", "Nb", "Nb", "Nb", "Nb", "Nb", "Nb", "C", "C", "Nb", "Nb", "C", "C", "C", "C", "Nb", "Nb", "Nb", "Nb", "Nb", "Nb", "Nb", "Nb", "Nb", "C", "Nb", "C", "C", "C", "C", "C", "C", "C", "C", "Nb", "Nb", "Nb", "Nb", "Nb", "Nb", "C", "C", "C", "C", "C", "C", "Nb", "Nb", "Nb", "Nb", "Nb", "Nb", "Nb", "Nb", "Nb", "Nb", "Nb", "Nb", "C", "C", "C", "C", "C", "C", "C", "C", "C", "Nb", "Nb", "Nb", "Nb", "Nb", "Nb"], "cartesian_positions_angstrom": [[-6.323, 4.405, -16.612], [-11.555, 2.584, -16.628], [-8.94, 0.722, -16.613], [-14.147, 4.413, -16.591], [-3.704, 2.569, -16.573], [-1.081, 0.718, -16.567], [-15.496, 2.588, -16.52], [-10.27, 4.449, -16.539], [-7.607, 2.552, -16.531], [-12.809, 0.696, -16.53], [-2.345, 4.404, -16.508], [-5.057, 0.732, -16.51], [-4.985, 3.481, -15.15], [-12.834, 3.467, -15.166], [-7.655, 5.301, -15.141], [-10.246, 1.692, -15.13], [-15.416, 5.356, -15.108], [-2.421, 1.635, -15.068], [-8.945, 3.499, -15.038], [-6.414, 1.677, -15.026], [-14.131, 1.636, -15.027], [-1.063, 3.503, -15.005], [-11.519, 5.325, -15.024], [-3.723, 5.336, -14.965], [-15.378, 2.57, -13.576], [-5.198, 0.696, -13.577], [-2.355, 4.495, -13.556], [-10.108, 4.556, -13.567], [-12.801, 0.736, -13.547], [-7.838, 2.422, -13.541], [-3.714, 2.524, -12.806], [-10.788, 2.214, -12.463], [-1.524, 1.233, -12.365], [-7.404, 4.861, -12.351], [-14.907, 4.864, -12.266], [-5.896, 2.584, -11.731], [-13.447, 2.521, -11.726], [-12.037, 4.448, -11.69], [-4.411, 4.563, -11.668], [-9.883, 1.435, -10.084], [-7.859, 0.084, -10.027], [-15.552, 5.535, -9.893], [-1.934, 1.25, -9.863], [-5.906, 1.426, -9.638], [-13.68, 1.427, -9.617], [-11.756, 5.562, -9.634], [-3.965, 5.553, -9.597], [-9.789, 2.741, -7.997], [-7.891, 4.219, -7.989], [-1.931, 2.747, -7.938], [-15.655, 4.151, -7.908], [-5.943, 2.833, -7.764], [-13.702, 2.803, -7.728], [-11.717, 4.133, -7.757], [-3.914, 4.099, -7.747], [-11.721, 0.02, -5.852], [-7.868, -0.021, -5.932], [-3.909, 0.02, -5.86], [-0.011, -0.019, -5.911], [-13.72, 1.355, -5.842], [-9.775, 1.427, -5.937], [-5.91, 1.375, -5.865], [-1.94, 1.407, -5.915], [-9.802, 2.772, -3.921], [-5.881, 2.772, -3.921], [-1.96, 2.772, -3.921], [-13.722, 2.772, -3.921], [-11.762, 4.158, -3.921], [-7.841, 4.158, -3.921], [-3.921, 4.158, -3.921], [0.0, 4.158, -3.921], [-7.841, 0.0, -1.96], [-3.921, 0.0, -1.96], [0.0, 0.0, -1.96], [-11.762, 0.0, -1.96], [-9.802, 1.386, -1.96], [-5.881, 1.386, -1.96], [-1.96, 1.386, -1.96], [-13.722, 1.386, -1.96], [-5.881, 2.772, 0.0], [-1.96, 2.772, 0.0], [-13.722, 2.772, 0.0], [-9.802, 2.772, 0.0], [-7.841, 4.158, 0.0], [-3.921, 4.158, 0.0], [0.0, 4.158, 0.0], [-11.762, 4.158, 0.0], [-3.921, 0.0, 1.96], [0.0, 0.0, 1.96], [-11.762, 0.0, 1.96], [-7.841, 0.0, 1.96], [-5.881, 1.386, 1.96], [-1.96, 1.386, 1.96], [-13.722, 1.386, 1.96], [-9.802, 1.386, 1.96], [-1.96, 2.772, 3.921], [-13.722, 2.772, 3.921], [-9.802, 2.772, 3.921], [-5.881, 2.772, 3.921], [-3.921, 4.158, 3.921], [0.0, 4.158, 3.921], [-11.762, 4.158, 3.921], [-7.841, 4.158, 3.921], [-0.002, -0.011, 5.896], [-11.768, -0.015, 5.915], [-7.836, 0.008, 5.862], [-3.929, 0.002, 5.884], [-1.965, 1.39, 5.897], [-13.716, 1.38, 5.878], [-9.813, 1.376, 5.862], [-5.877, 1.398, 5.908], [-7.837, 4.13, 7.782], [-9.819, 2.792, 7.787], [-15.665, 4.114, 7.851], [-3.961, 4.188, 7.858], [-13.677, 2.743, 7.85], [-2.005, 2.788, 7.864], [-11.751, 4.18, 7.927], [-5.887, 2.757, 7.91], [-7.858, 5.576, 9.656], [-15.685, 0.053, 9.731], [-9.814, 1.403, 9.69], [-2.016, 1.36, 9.789], [-13.625, 1.331, 9.799], [-4.043, 5.517, 9.875], [-5.974, 1.479, 9.98], [-11.664, 5.448, 10.033], [-13.073, 2.998, 11.592], [-4.497, 4.067, 11.709], [-8.11, 4.524, 11.764], [-0.257, 4.55, 11.84], [-9.559, 2.472, 11.82], [-1.662, 2.414, 11.934], [-10.674, 4.833, 12.422], [-7.083, 2.194, 12.481], [-4.837, 0.691, 12.871], [-2.481, 4.601, 12.943], [-15.104, 2.352, 12.948], [-12.815, 0.834, 12.974], [-8.856, 0.728, 13.761], [-11.366, 2.649, 13.773], [-6.247, 4.339, 13.774], [-14.062, 4.46, 13.823], [-3.567, 2.573, 13.831], [-0.984, 0.731, 13.886], [-7.534, 5.327, 15.222], [-12.728, 3.515, 15.257], [-11.457, 5.355, 15.281], [-6.236, 1.6, 15.277], [-10.118, 1.67, 15.264], [-4.92, 3.494, 15.271], [-2.288, 1.666, 15.328], [-15.353, 5.333, 15.327], [-3.58, 5.382, 15.366], [-14.012, 1.686, 15.369], [-1.0, 3.476, 15.393], [-8.808, 3.523, 15.408], [-8.856, 0.751, 16.75], [-6.186, 4.394, 16.755], [-11.391, 2.557, 16.764], [-3.655, 2.606, 16.782], [-14.066, 4.449, 16.792], [-4.935, 0.731, 16.816], [-0.94, 0.704, 16.816], [-7.52, 2.571, 16.817], [-12.715, 0.723, 16.823], [-10.121, 4.427, 16.828], [-2.292, 4.418, 16.848], [-15.356, 2.583, 16.853], [-10.122, 1.644, 18.413], [-4.927, 3.505, 18.415], [-15.342, 5.343, 18.431], [-14.113, 1.542, 18.413], [-8.9, 3.38, 18.435], [-3.688, 5.241, 18.408], [-11.347, 5.451, 18.401], [-6.152, 1.76, 18.399], [-0.906, 3.609, 18.428], [-10.13, 4.414, 19.992], [-4.919, 0.726, 19.984], [-15.352, 2.569, 19.99], [-12.734, 0.718, 19.999], [-7.523, 2.568, 20.006], [-2.3, 4.426, 19.995], [-14.112, 4.417, 20.084], [-8.89, 0.718, 20.094], [-3.676, 2.573, 20.075], [-11.368, 2.568, 20.09], [-6.155, 4.426, 20.086], [-0.916, 0.732, 20.081], [-8.761, 3.492, 21.49], [-3.538, 5.35, 21.468], [-13.981, 1.645, 21.47], [-11.5, 5.338, 21.481], [-6.285, 1.646, 21.481], [-1.054, 3.498, 21.467], [-10.127, 1.639, 21.574], [-4.915, 3.5, 21.559], [-15.359, 5.344, 21.559], [-12.742, 3.49, 21.576], [-7.524, 5.342, 21.59], [-2.297, 1.65, 21.562], [-7.521, 2.569, 23.165], [-2.291, 4.42, 23.137], [-12.751, 0.72, 23.153], [-11.519, 2.454, 23.15], [-6.291, 4.307, 23.153], [-1.069, 0.614, 23.132], [-8.754, 0.829, 23.174], [-3.528, 2.688, 23.125], [-13.977, 4.532, 23.134]]}, "structure_relaxed_in_r2scan": {"lattice_angstrom": [[0.0, 5.545, 0.0], [-15.682, 0.0, 0.0], [-6.429, -0.907, 41.315]], "species": ["C", "C", "C", "C", "C", "C", "Nb", "Nb", "Nb", "Nb", "Nb", "Nb", "Nb", "Nb", "Nb", "Nb", "Nb", "Nb", "C", "C", "C", "C", "C", "C", "Nb", "Nb", "Nb", "Nb", "Nb", "Nb", "Si", "Si", "Ge", "Ge", "Ge", "Si", "Si", "Ge", "Ge", "Ge", "Si", "Si", "Ge", "Ge", "Ge", "Si", "Si", "Si", "Ge", "Si", "Ge", "Si", "Si", "Ge", "Ge", "Si", "Si", "Si", "Si", "Ge", "Ge", "Ge", "Ge", "Si", "Si", "Si", "Si", "Ge", "Ge", "Ge", "Ge", "Si", "Si", "Si", "Si", "Ge", "Ge", "Ge", "Ge", "Si", "Si", "Si", "Si", "Ge", "Ge", "Ge", "Ge", "Si", "Si", "Si", "Si", "Ge", "Ge", "Ge", "Ge", "Si", "Si", "Si", "Si", "Ge", "Ge", "Ge", "Ge", "Si", "Si", "Si", "Si", "Ge", "Ge", "Ge", "Ge", "Ge", "Si", "Ge", "Ge", "Si", "Si", "Ge", "Si", "Si", "Si", "Ge", "Ge", "Ge", "Si", "Ge", "Si", "Ge", "Si", "Ge", "Ge", "Si", "Si", "Ge", "Ge", "Ge", "Si", "Si", "Si", "Nb", "Nb", "Nb", "Nb", "Nb", "Nb", "C", "C", "Nb", "Nb", "C", "C", "C", "C", "Nb", "Nb", "Nb", "Nb", "Nb", "Nb", "Nb", "Nb", "Nb", "C", "Nb", "C", "C", "C", "C", "C", "C", "C", "C", "Nb", "Nb", "Nb", "Nb", "Nb", "Nb", "C", "C", "C", "C", "C", "C", "Nb", "Nb", "Nb", "Nb", "Nb", "Nb", "Nb", "Nb", "Nb", "Nb", "Nb", "Nb", "C", "C", "C", "C", "C", "C", "C", "C", "C", "Nb", "Nb", "Nb", "Nb", "Nb", "Nb"], "cartesian_positions_angstrom": [[-6.328, 4.392, -16.623], [-11.543, 2.57, -16.631], [-8.936, 0.706, -16.628], [-14.148, 4.396, -16.6], [-3.702, 2.552, -16.604], [-1.085, 0.701, -16.59], [-15.491, 2.565, -16.526], [-10.277, 4.432, -16.542], [-7.592, 2.532, -16.53], [-12.808, 0.679, -16.536], [-2.344, 4.386, -16.517], [-5.058, 0.704, -16.524], [-4.978, 3.464, -15.166], [-12.82, 3.464, -15.156], [-7.647, 5.292, -15.126], [-10.247, 1.665, -15.131], [-15.426, 5.32, -15.104], [-2.399, 1.609, -15.087], [-8.945, 3.483, -15.064], [-6.383, 1.647, -15.057], [-14.138, 1.627, -15.049], [-1.078, 3.489, -15.032], [-11.517, 5.32, -15.047], [-3.72, 5.318, -15.01], [-15.379, 2.542, -13.59], [-5.159, 0.704, -13.585], [-2.383, 4.5, -13.56], [-10.157, 4.474, -13.59], [-12.816, 0.709, -13.582], [-7.758, 2.459, -13.561], [-3.712, 2.543, -12.791], [-10.9, 2.21, -12.454], [-1.503, 1.176, -12.324], [-7.282, 4.84, -12.315], [-14.86, 4.826, -12.26], [-5.864, 2.557, -11.699], [-13.474, 2.495, -11.716], [-12.052, 4.453, -11.671], [-4.388, 4.586, -11.616], [-9.882, 1.458, -10.096], [-7.865, 0.069, -9.987], [-15.569, 5.515, -9.895], [-1.958, 1.273, -9.841], [-5.934, 1.435, -9.599], [-13.694, 1.414, -9.608], [-11.749, 5.571, -9.612], [-3.986, 5.587, -9.538], [-9.791, 2.74, -7.98], [-7.901, 4.223, -7.956], [-1.933, 2.759, -7.909], [-15.661, 4.156, -7.894], [-5.948, 2.85, -7.737], [-13.708, 2.808, -7.728], [-11.72, 4.129, -7.75], [-3.918, 4.101, -7.726], [-11.727, 0.018, -5.849], [-7.874, -0.008, -5.915], [-3.911, 0.024, -5.849], [-0.006, -0.01, -5.906], [-13.72, 1.36, -5.842], [-9.785, 1.423, -5.93], [-5.913, 1.374, -5.858], [-1.943, 1.4, -5.906], [-9.802, 2.772, -3.921], [-5.881, 2.772, -3.921], [-1.96, 2.772, -3.921], [-13.722, 2.772, -3.921], [-11.762, 4.158, -3.921], [-7.841, 4.158, -3.921], [-3.921, 4.158, -3.921], [0.0, 4.158, -3.921], [-7.841, 0.0, -1.96], [-3.921, 0.0, -1.96], [0.0, 0.0, -1.96], [-11.762, 0.0, -1.96], [-9.802, 1.386, -1.96], [-5.881, 1.386, -1.96], [-1.96, 1.386, -1.96], [-13.722, 1.386, -1.96], [-5.881, 2.772, 0.0], [-1.96, 2.772, 0.0], [-13.722, 2.772, 0.0], [-9.802, 2.772, 0.0], [-7.841, 4.158, 0.0], [-3.921, 4.158, 0.0], [0.0, 4.158, 0.0], [-11.762, 4.158, 0.0], [-3.921, 0.0, 1.96], [0.0, 0.0, 1.96], [-11.762, 0.0, 1.96], [-7.841, 0.0, 1.96], [-5.881, 1.386, 1.96], [-1.96, 1.386, 1.96], [-13.722, 1.386, 1.96], [-9.802, 1.386, 1.96], [-1.96, 2.772, 3.921], [-13.722, 2.772, 3.921], [-9.802, 2.772, 3.921], [-5.881, 2.772, 3.921], [-3.921, 4.158, 3.921], [0.0, 4.158, 3.921], [-11.762, 4.158, 3.921], [-7.841, 4.158, 3.921], [0.003, -0.007, 5.89], [-11.769, -0.008, 5.908], [-7.836, 0.008, 5.866], [-3.933, 0.009, 5.873], [-1.967, 1.387, 5.889], [-13.717, 1.382, 5.876], [-9.814, 1.379, 5.868], [-5.882, 1.399, 5.905], [-7.838, 4.13, 7.786], [-9.825, 2.8, 7.789], [-15.662, 4.108, 7.832], [-3.962, 4.195, 7.842], [-13.679, 2.744, 7.849], [-2.007, 2.8, 7.837], [-11.762, 4.186, 7.921], [-5.881, 2.764, 7.903], [-7.857, 5.588, 9.646], [-15.7, 0.047, 9.703], [-9.823, 1.403, 9.689], [-2.013, 1.374, 9.754], [-13.653, 1.335, 9.814], [-4.016, 5.518, 9.856], [-5.961, 1.467, 9.971], [-11.685, 5.455, 10.028], [-12.969, 3.111, 11.509], [-4.557, 3.976, 11.617], [-8.139, 4.535, 11.757], [-0.281, 4.542, 11.814], [-9.531, 2.474, 11.817], [-1.659, 2.418, 11.884], [-10.702, 4.872, 12.462], [-7.038, 2.177, 12.475], [-4.781, 0.67, 12.768], [-2.551, 4.647, 12.89], [-15.052, 2.323, 12.857], [-12.893, 0.844, 12.888], [-8.84, 0.723, 13.77], [-11.386, 2.608, 13.754], [-6.244, 4.378, 13.748], [-14.051, 4.414, 13.786], [-3.568, 2.599, 13.779], [-0.977, 0.735, 13.853], [-7.517, 5.339, 15.235], [-12.73, 3.496, 15.265], [-11.462, 5.324, 15.306], [-6.238, 1.638, 15.297], [-10.129, 1.654, 15.256], [-4.914, 3.507, 15.253], [-2.289, 1.676, 15.305], [-15.342, 5.32, 15.299], [-3.576, 5.391, 15.356], [-14.007, 1.655, 15.338], [-0.999, 3.477, 15.372], [-8.805, 3.519, 15.378], [-8.854, 0.743, 16.739], [-6.181, 4.406, 16.725], [-11.384, 2.551, 16.734], [-3.652, 2.614, 16.746], [-14.077, 4.426, 16.757], [-4.924, 0.744, 16.817], [-0.937, 0.704, 16.77], [-7.519, 2.573, 16.816], [-12.721, 0.708, 16.822], [-10.125, 4.421, 16.815], [-2.287, 4.414, 16.837], [-15.361, 2.577, 16.832], [-10.126, 1.644, 18.403], [-4.914, 3.507, 18.402], [-15.347, 5.342, 18.408], [-14.113, 1.533, 18.396], [-8.897, 3.382, 18.42], [-3.677, 5.244, 18.402], [-11.35, 5.451, 18.399], [-6.149, 1.765, 18.397], [-0.904, 3.616, 18.417], [-10.127, 4.416, 19.976], [-4.91, 0.731, 19.974], [-15.352, 2.571, 19.97], [-12.737, 0.717, 19.965], [-7.518, 2.576, 19.978], [-2.294, 4.424, 19.966], [-14.11, 4.415, 20.066], [-8.886, 0.716, 20.076], [-3.673, 2.571, 20.07], [-11.369, 2.567, 20.073], [-6.145, 4.432, 20.073], [-0.914, 0.735, 20.065], [-8.756, 3.498, 21.46], [-3.525, 5.356, 21.445], [-13.979, 1.647, 21.438], [-11.502, 5.331, 21.453], [-6.283, 1.646, 21.455], [-1.049, 3.497, 21.443], [-10.131, 1.643, 21.566], [-4.911, 3.504, 21.56], [-15.358, 5.344, 21.554], [-12.743, 3.49, 21.552], [-7.52, 5.344, 21.568], [-2.289, 1.655, 21.547], [-7.52, 2.573, 23.137], [-2.289, 4.425, 23.113], [-12.748, 0.718, 23.124], [-11.523, 2.449, 23.124], [-6.288, 4.304, 23.13], [-1.06, 0.612, 23.115], [-8.755, 0.841, 23.146], [-3.521, 2.692, 23.119], [-13.981, 4.54, 23.117]]}}, {"contact_face": "(001)", "contact_strains_percent": [3.3, 1.0], "area_angstrom2": 108.7, "formula": "C52Ge62Nb72Si62", "electron_barrier_eV": 0.44, "hole_barrier_eV": 0.6, "interface_energy_J_per_m2": 1.01, "rough_electron_barriers_at_the_semiconductors_upper_and_lower_faces_from_the_field_in_its_middle_eV": [0.5, 0.37], "k_mesh": [6, 2, 1], "largest_force_eV_per_angstrom": 0.065, "relaxation_settled": true, "thickest_mixed_layer_angstrom": 0.0, "contact_atoms": 124, "contact_atoms_over_3.6_angstrom_from_the_semiconductors": 83, "structure_from_the_learned_potential": {"lattice_angstrom": [[0.0, 5.545, 0.0], [-19.603, 0.0, 0.0], [-1.825, -2.592, 38.743]], "species": ["Nb", "Nb", "Nb", "Nb", "Nb", "Nb", "Nb", "Nb", "Nb", "Nb", "Nb", "Nb", "C", "C", "C", "C", "C", "C", "C", "C", "C", "C", "C", "C", "Nb", "Nb", "Nb", "Nb", "Nb", "Nb", "Nb", "Nb", "Nb", "Nb", "Nb", "Nb", "Ge", "Si", "Si", "Si", "Si", "Ge", "Ge", "Ge", "Si", "Ge", "Ge", "Ge", "Si", "Si", "Si", "Si", "Ge", "Si", "Ge", "Ge", "Si", "Si", "Ge", "Ge", "Si", "Si", "Si", "Si", "Si", "Ge", "Ge", "Ge", "Ge", "Ge", "Si", "Si", "Si", "Si", "Si", "Ge", "Ge", "Ge", "Ge", "Ge", "Si", "Si", "Si", "Si", "Si", "Ge", "Ge", "Ge", "Ge", "Ge", "Si", "Si", "Si", "Si", "Si", "Ge", "Ge", "Ge", "Ge", "Ge", "Si", "Si", "Si", "Si", "Si", "Ge", "Ge", "Ge", "Ge", "Ge", "Si", "Si", "Si", "Si", "Si", "Ge", "Ge", "Ge", "Ge", "Ge", "Si", "Si", "Si", "Si", "Si", "Ge", "Ge", "Ge", "Ge", "Ge", "Ge", "Si", "Ge", "Ge", "Si", "Si", "Ge", "Ge", "Si", "Si", "Si", "Si", "Si", "Ge", "Ge", "Ge", "Ge", "Si", "Ge", "Si", "Ge", "Ge", "Ge", "Si", "Si", "Si", "Si", "Si", "Ge", "Ge", "Nb", "Nb", "Nb", "Nb", "Nb", "Nb", "Nb", "Nb", "Nb", "Nb", "Nb", "Nb", "C", "C", "C", "C", "C", "C", "C", "C", "C", "C", "C", "C", "Nb", "Nb", "Nb", "Nb", "Nb", "Nb", "Nb", "Nb", "Nb", "Nb", "Nb", "Nb", "C", "C", "C", "C", "C", "C", "C", "C", "Nb", "Nb", "Nb", "Nb", "Nb", "Nb", "Nb", "Nb", "Nb", "Nb", "Nb", "Nb", "C", "C", "C", "C", "C", "C", "C", "C", "C", "C", "C", "C", "Nb", "Nb", "Nb", "Nb", "Nb", "Nb", "Nb", "Nb", "Nb", "Nb", "Nb", "Nb", "C", "C", "C", "C", "C", "C", "C", "C"], "cartesian_positions_angstrom": [[-9.936, 4.83, -14.683], [-8.208, 2.22, -14.684], [-6.761, 4.976, -14.677], [-5.019, 2.035, -14.656], [-11.696, 2.254, -14.651], [-3.282, 4.99, -14.612], [-13.145, 5.002, -14.64], [-0.15, 4.817, -14.598], [-14.859, 2.053, -14.617], [-1.874, 2.221, -14.586], [-16.595, 4.997, -14.591], [-18.022, 2.226, -14.584], [-11.583, 0.341, -13.449], [-5.02, 0.285, -13.413], [-6.676, 3.09, -13.433], [-8.302, 0.269, -13.445], [-9.926, 3.118, -13.427], [-1.798, 0.306, -13.326], [-3.383, 3.072, -13.349], [-16.473, 3.112, -13.338], [-18.151, 0.301, -13.344], [-0.167, 3.106, -13.321], [-14.84, 0.284, -13.344], [-13.236, 3.119, -13.369], [-5.04, 3.99, -12.31], [-9.92, 1.24, -12.368], [-0.189, 1.245, -12.218], [-6.703, 1.221, -12.302], [-14.844, 3.963, -12.204], [-13.186, 1.255, -12.242], [-11.566, 4.084, -12.252], [-16.483, 1.241, -12.192], [-8.257, 3.965, -12.218], [-3.435, 1.224, -12.119], [-18.123, 4.01, -12.114], [-1.798, 4.018, -12.084], [-11.066, 2.491, -10.281], [-3.723, 4.988, -10.178], [-8.353, 1.75, -10.348], [-14.842, 1.646, -10.277], [-19.584, 5.086, -10.146], [-1.85, 2.101, -10.145], [-5.225, 1.915, -10.108], [-6.347, 5.1, -10.22], [-16.958, 5.31, -10.108], [-18.188, 1.948, -10.097], [-13.157, 5.286, -10.032], [-10.078, 5.107, -10.176], [-14.401, 3.502, -9.05], [-8.223, 3.869, -9.449], [-11.488, 0.008, -8.261], [-5.652, 2.7, -7.805], [-16.241, 4.434, -8.004], [-11.022, 2.185, -7.916], [-3.819, 4.205, -7.874], [-0.162, 4.264, -7.867], [-1.963, 2.749, -7.867], [-17.922, 2.793, -7.87], [-13.1, 3.004, -7.17], [-7.777, 3.678, -7.201], [-12.288, -0.557, -6.12], [-7.779, 0.076, -5.866], [-3.818, -0.04, -5.881], [-0.056, 0.014, -5.877], [-15.886, 0.03, -5.919], [-13.858, 1.227, -5.758], [-9.291, 1.971, -6.195], [-5.722, 1.305, -5.866], [-1.952, 1.409, -5.88], [-17.773, 1.443, -5.892], [-9.802, 2.772, -3.921], [-5.881, 2.772, -3.921], [-1.96, 2.772, -3.921], [-17.643, 2.772, -3.921], [-13.722, 2.772, -3.921], [-11.762, 4.158, -3.921], [-7.841, 4.158, -3.921], [-3.921, 4.158, -3.921], [0.0, 4.158, -3.921], [-15.682, 4.158, -3.921], [-7.841, 0.0, -1.96], [-3.921, 0.0, -1.96], [0.0, 0.0, -1.96], [-15.682, 0.0, -1.96], [-11.762, 0.0, -1.96], [-9.802, 1.386, -1.96], [-5.881, 1.386, -1.96], [-1.96, 1.386, -1.96], [-17.643, 1.386, -1.96], [-13.722, 1.386, -1.96], [-5.881, 2.772, 0.0], [-1.96, 2.772, 0.0], [-17.643, 2.772, 0.0], [-13.722, 2.772, 0.0], [-9.802, 2.772, 0.0], [-7.841, 4.158, 0.0], [-3.921, 4.158, 0.0], [0.0, 4.158, 0.0], [-15.682, 4.158, 0.0], [-11.762, 4.158, 0.0], [-3.921, 0.0, 1.96], [0.0, 0.0, 1.96], [-15.682, 0.0, 1.96], [-11.762, 0.0, 1.96], [-7.841, 0.0, 1.96], [-5.881, 1.386, 1.96], [-1.96, 1.386, 1.96], [-17.643, 1.386, 1.96], [-13.722, 1.386, 1.96], [-9.802, 1.386, 1.96], [-1.96, 2.772, 3.921], [-17.643, 2.772, 3.921], [-13.722, 2.772, 3.921], [-9.802, 2.772, 3.921], [-5.881, 2.772, 3.921], [-3.921, 4.158, 3.921], [0.0, 4.158, 3.921], [-15.682, 4.158, 3.921], [-11.762, 4.158, 3.921], [-7.841, 4.158, 3.921], [-0.001, 0.047, 5.851], [-15.689, -0.028, 5.907], [-11.765, -0.038, 5.902], [-7.841, -0.028, 5.907], [-3.927, 0.047, 5.851], [-1.962, 1.424, 5.887], [-17.632, 1.402, 5.894], [-13.739, 1.353, 5.884], [-9.788, 1.352, 5.883], [-5.895, 1.402, 5.894], [-11.767, 3.962, 7.765], [-1.966, 2.887, 7.801], [-19.607, 4.239, 7.81], [-3.924, 4.24, 7.81], [-5.861, 2.828, 7.837], [-17.672, 2.826, 7.838], [-15.695, 4.142, 7.9], [-7.837, 4.143, 7.899], [-13.76, 2.665, 7.895], [-9.775, 2.665, 7.894], [-11.77, 5.217, 9.734], [-0.048, 0.163, 9.715], [-3.887, 0.163, 9.715], [-1.966, 1.59, 9.78], [-13.683, 1.144, 9.781], [-9.852, 1.142, 9.78], [-5.841, 1.535, 9.836], [-15.792, 5.562, 9.864], [-17.692, 1.532, 9.837], [-7.742, 5.563, 9.863], [-0.113, 4.733, 11.833], [-3.798, 4.737, 11.834], [-11.77, 4.088, 11.874], [-1.963, 2.704, 11.935], [-13.031, 1.844, 11.959], [-10.502, 1.85, 11.956], [-17.947, 2.691, 11.978], [-5.587, 2.683, 11.981], [-16.104, 4.655, 12.028], [-7.406, 4.661, 12.026], [-5.304, 0.55, 13.897], [-18.226, 0.555, 13.9], [-3.653, 3.236, 13.902], [-0.271, 3.235, 13.904], [-13.414, 3.39, 13.977], [-10.122, 3.388, 13.977], [-14.939, 0.583, 13.981], [-8.59, 0.581, 13.98], [-1.963, 0.519, 13.956], [-11.767, 0.567, 13.981], [-16.622, 3.302, 14.154], [-6.907, 3.301, 14.153], [-1.962, 4.211, 15.06], [-3.606, 1.393, 15.065], [-0.321, 1.392, 15.069], [-18.269, 4.238, 15.117], [-5.261, 4.236, 15.114], [-16.621, 1.416, 15.153], [-6.912, 1.414, 15.15], [-13.37, 1.522, 15.185], [-10.164, 1.52, 15.183], [-11.768, 4.258, 15.186], [-8.533, 4.307, 15.195], [-15.002, 4.307, 15.199], [-0.22, 5.069, 16.324], [-3.706, 5.069, 16.322], [-1.963, 2.472, 16.328], [-5.119, 2.291, 16.366], [-18.411, 2.293, 16.371], [-11.768, 2.529, 16.414], [-14.92, 2.355, 16.424], [-8.615, 2.355, 16.42], [-16.652, 5.269, 16.429], [-10.062, 5.148, 16.435], [-13.475, 5.148, 16.439], [-6.881, 5.268, 16.425], [-18.31, 0.519, 17.682], [-13.392, 3.335, 17.722], [-8.492, 0.555, 17.712], [-3.576, 3.281, 17.656], [-5.223, 0.517, 17.677], [-0.352, 3.283, 17.66], [-15.046, 0.557, 17.718], [-10.148, 3.334, 17.719], [-3.701, 1.492, 18.981], [-18.43, 4.274, 18.986], [-13.518, 1.528, 19.016], [-8.6, 4.291, 19.005], [-0.224, 1.495, 18.989], [-14.938, 4.294, 19.016], [-10.023, 1.523, 19.009], [-5.102, 4.268, 18.978], [-1.964, 4.082, 19.044], [-16.684, 1.338, 19.074], [-11.771, 4.129, 19.087], [-6.852, 1.334, 19.064], [-1.963, 2.354, 20.246], [-16.692, 5.142, 20.258], [-11.772, 2.38, 20.257], [-6.843, 5.137, 20.244], [-0.338, 5.127, 20.249], [-15.054, 2.378, 20.259], [-10.128, 5.151, 20.253], [-5.211, 2.354, 20.245], [-3.589, 5.124, 20.244], [-18.322, 2.362, 20.258], [-13.415, 5.156, 20.263], [-8.484, 2.373, 20.246], [-1.965, 0.62, 21.445], [-16.689, 3.404, 21.445], [-11.774, 0.635, 21.43], [-6.851, 3.397, 21.424], [-0.23, 3.22, 21.518], [-14.947, 0.468, 21.513], [-10.019, 3.235, 21.497], [-5.103, 0.44, 21.509], [-3.704, 3.213, 21.511], [-18.433, 0.448, 21.524], [-13.525, 3.243, 21.51], [-8.592, 0.46, 21.496], [-18.315, 4.196, 22.833], [-13.409, 1.44, 22.79], [-8.467, 4.195, 22.782], [-3.581, 1.41, 22.824], [-5.218, 4.184, 22.813], [-0.356, 1.42, 22.836], [-15.072, 4.21, 22.807], [-10.139, 1.421, 22.775]]}, "structure_relaxed_in_r2scan": {"lattice_angstrom": [[0.0, 5.545, 0.0], [-19.603, 0.0, 0.0], [-1.89, -2.51, 38.726]], "species": ["Nb", "Nb", "Nb", "Nb", "Nb", "Nb", "Nb", "Nb", "Nb", "Nb", "Nb", "Nb", "C", "C", "C", "C", "C", "C", "C", "C", "C", "C", "C", "C", "Nb", "Nb", "Nb", "Nb", "Nb", "Nb", "Nb", "Nb", "Nb", "Nb", "Nb", "Nb", "Ge", "Si", "Si", "Si", "Si", "Ge", "Ge", "Ge", "Si", "Ge", "Ge", "Ge", "Si", "Si", "Si", "Si", "Ge", "Si", "Ge", "Ge", "Si", "Si", "Ge", "Ge", "Si", "Si", "Si", "Si", "Si", "Ge", "Ge", "Ge", "Ge", "Ge", "Si", "Si", "Si", "Si", "Si", "Ge", "Ge", "Ge", "Ge", "Ge", "Si", "Si", "Si", "Si", "Si", "Ge", "Ge", "Ge", "Ge", "Ge", "Si", "Si", "Si", "Si", "Si", "Ge", "Ge", "Ge", "Ge", "Ge", "Si", "Si", "Si", "Si", "Si", "Ge", "Ge", "Ge", "Ge", "Ge", "Si", "Si", "Si", "Si", "Si", "Ge", "Ge", "Ge", "Ge", "Ge", "Si", "Si", "Si", "Si", "Si", "Ge", "Ge", "Ge", "Ge", "Ge", "Ge", "Si", "Ge", "Ge", "Si", "Si", "Ge", "Ge", "Si", "Si", "Si", "Si", "Si", "Ge", "Ge", "Ge", "Ge", "Si", "Ge", "Si", "Ge", "Ge", "Ge", "Si", "Si", "Si", "Si", "Si", "Ge", "Ge", "Nb", "Nb", "Nb", "Nb", "Nb", "Nb", "Nb", "Nb", "Nb", "Nb", "Nb", "Nb", "C", "C", "C", "C", "C", "C", "C", "C", "C", "C", "C", "C", "Nb", "Nb", "Nb", "Nb", "Nb", "Nb", "Nb", "Nb", "Nb", "Nb", "Nb", "Nb", "C", "C", "C", "C", "C", "C", "C", "C", "Nb", "Nb", "Nb", "Nb", "Nb", "Nb", "Nb", "Nb", "Nb", "Nb", "Nb", "Nb", "C", "C", "C", "C", "C", "C", "C", "C", "C", "C", "C", "C", "Nb", "Nb", "Nb", "Nb", "Nb", "Nb", "Nb", "Nb", "Nb", "Nb", "Nb", "Nb", "C", "C", "C", "C", "C", "C", "C", "C"], "cartesian_positions_angstrom": [[-9.85, 4.744, -14.652], [-8.14, 2.134, -14.635], [-6.691, 4.885, -14.621], [-4.965, 1.936, -14.614], [-11.624, 2.173, -14.601], [-3.213, 4.896, -14.58], [-13.06, 4.929, -14.601], [-0.082, 4.702, -14.57], [-14.788, 1.971, -14.585], [-1.813, 2.122, -14.558], [-16.531, 4.912, -14.535], [-17.918, 2.149, -14.542], [-11.483, 0.243, -13.401], [-4.949, 0.168, -13.403], [-6.616, 3.015, -13.376], [-8.24, 0.201, -13.413], [-9.865, 3.02, -13.43], [-1.704, 0.186, -13.298], [-3.339, 2.966, -13.339], [-16.388, 3.041, -13.284], [-18.096, 0.209, -13.317], [-0.098, 2.987, -13.32], [-14.766, 0.202, -13.343], [-13.161, 3.038, -13.341], [-4.946, 3.891, -12.278], [-9.849, 1.149, -12.328], [-0.082, 1.126, -12.211], [-6.635, 1.127, -12.263], [-14.738, 3.881, -12.192], [-13.112, 1.173, -12.208], [-11.478, 3.981, -12.211], [-16.406, 1.157, -12.135], [-8.224, 3.884, -12.144], [-3.371, 1.096, -12.099], [-18.089, 3.907, -12.058], [-1.724, 3.884, -12.045], [-10.983, 2.444, -10.243], [-3.39, 4.853, -10.202], [-8.221, 1.707, -10.282], [-14.775, 1.626, -10.231], [-19.783, 4.973, -10.147], [-1.799, 1.851, -10.103], [-5.336, 1.904, -10.095], [-6.141, 4.975, -10.145], [-17.199, 5.301, -10.047], [-17.958, 2.079, -10.098], [-13.115, 5.37, -9.939], [-10.053, 5.056, -10.161], [-14.424, 3.573, -9.102], [-8.153, 3.859, -9.433], [-11.409, -0.022, -8.205], [-5.66, 2.723, -7.812], [-16.248, 4.496, -7.996], [-10.989, 2.2, -7.882], [-3.787, 4.177, -7.887], [-0.162, 4.215, -7.832], [-1.947, 2.681, -7.844], [-17.87, 2.802, -7.822], [-13.114, 3.01, -7.225], [-7.779, 3.69, -7.177], [-12.32, -0.556, -6.1], [-7.784, 0.085, -5.857], [-3.816, -0.062, -5.886], [-0.048, -0.0, -5.865], [-15.861, 0.039, -5.9], [-13.849, 1.255, -5.767], [-9.279, 1.987, -6.174], [-5.722, 1.308, -5.88], [-1.95, 1.379, -5.855], [-17.761, 1.423, -5.876], [-9.802, 2.772, -3.921], [-5.881, 2.772, -3.921], [-1.96, 2.772, -3.921], [-17.643, 2.772, -3.921], [-13.722, 2.772, -3.921], [-11.762, 4.158, -3.921], [-7.841, 4.158, -3.921], [-3.921, 4.158, -3.921], [0.0, 4.158, -3.921], [-15.682, 4.158, -3.921], [-7.841, 0.0, -1.96], [-3.921, 0.0, -1.96], [0.0, 0.0, -1.96], [-15.682, 0.0, -1.96], [-11.762, 0.0, -1.96], [-9.802, 1.386, -1.96], [-5.881, 1.386, -1.96], [-1.96, 1.386, -1.96], [-17.643, 1.386, -1.96], [-13.722, 1.386, -1.96], [-5.881, 2.772, 0.0], [-1.96, 2.772, 0.0], [-17.643, 2.772, 0.0], [-13.722, 2.772, 0.0], [-9.802, 2.772, 0.0], [-7.841, 4.158, 0.0], [-3.921, 4.158, 0.0], [0.0, 4.158, 0.0], [-15.682, 4.158, 0.0], [-11.762, 4.158, 0.0], [-3.921, 0.0, 1.96], [0.0, 0.0, 1.96], [-15.682, 0.0, 1.96], [-11.762, 0.0, 1.96], [-7.841, 0.0, 1.96], [-5.881, 1.386, 1.96], [-1.96, 1.386, 1.96], [-17.643, 1.386, 1.96], [-13.722, 1.386, 1.96], [-9.802, 1.386, 1.96], [-1.96, 2.772, 3.921], [-17.643, 2.772, 3.921], [-13.722, 2.772, 3.921], [-9.802, 2.772, 3.921], [-5.881, 2.772, 3.921], [-3.921, 4.158, 3.921], [0.0, 4.158, 3.921], [-15.682, 4.158, 3.921], [-11.762, 4.158, 3.921], [-7.841, 4.158, 3.921], [-0.006, 0.043, 5.845], [-15.683, -0.018, 5.896], [-11.763, -0.028, 5.901], [-7.84, -0.021, 5.896], [-3.915, 0.044, 5.844], [-1.96, 1.422, 5.878], [-17.635, 1.395, 5.883], [-13.739, 1.364, 5.887], [-9.785, 1.361, 5.886], [-5.889, 1.395, 5.883], [-11.763, 3.983, 7.773], [-1.96, 2.862, 7.801], [-19.614, 4.226, 7.79], [-3.91, 4.226, 7.789], [-5.851, 2.847, 7.797], [-17.672, 2.847, 7.798], [-15.696, 4.163, 7.889], [-7.827, 4.162, 7.89], [-13.758, 2.687, 7.888], [-9.767, 2.687, 7.886], [-11.762, 5.266, 9.727], [-0.027, 0.114, 9.695], [-3.892, 0.114, 9.694], [-1.96, 1.52, 9.763], [-13.699, 1.166, 9.783], [-9.825, 1.167, 9.782], [-5.798, 1.556, 9.778], [-15.836, 5.591, 9.84], [-17.725, 1.558, 9.78], [-7.689, 5.592, 9.839], [0.106, 4.856, 11.914], [-4.028, 4.855, 11.913], [-11.763, 4.1, 11.881], [-1.958, 2.182, 12.065], [-13.031, 1.858, 11.957], [-10.492, 1.856, 11.959], [-17.978, 2.45, 12.033], [-5.545, 2.453, 12.029], [-16.297, 4.826, 12.05], [-7.223, 4.823, 12.048], [-5.308, 0.54, 13.917], [-18.221, 0.543, 13.921], [-3.624, 3.193, 13.878], [-0.3, 3.194, 13.879], [-13.359, 3.357, 14.036], [-10.175, 3.353, 14.038], [-14.963, 0.559, 13.999], [-8.57, 0.552, 13.996], [-1.962, 0.464, 14.009], [-11.767, 0.603, 14.047], [-16.622, 3.295, 14.145], [-6.906, 3.29, 14.142], [-1.961, 4.141, 15.107], [-3.594, 1.377, 15.109], [-0.329, 1.379, 15.111], [-18.255, 4.196, 15.144], [-5.273, 4.192, 15.141], [-16.612, 1.426, 15.194], [-6.918, 1.42, 15.188], [-13.354, 1.518, 15.23], [-10.18, 1.515, 15.228], [-11.768, 4.265, 15.258], [-8.537, 4.266, 15.2], [-14.992, 4.271, 15.203], [-0.201, 5.034, 16.364], [-3.721, 5.03, 16.358], [-1.96, 2.436, 16.388], [-5.12, 2.259, 16.4], [-18.407, 2.265, 16.404], [-11.769, 2.494, 16.486], [-14.92, 2.335, 16.455], [-8.61, 2.329, 16.448], [-16.643, 5.262, 16.453], [-10.049, 5.112, 16.472], [-13.483, 5.114, 16.474], [-6.884, 5.254, 16.447], [-18.302, 0.503, 17.713], [-13.397, 3.33, 17.763], [-8.481, 0.535, 17.744], [-3.576, 3.263, 17.688], [-5.224, 0.496, 17.706], [-0.345, 3.267, 17.694], [-15.051, 0.542, 17.753], [-10.132, 3.327, 17.759], [-3.703, 1.469, 18.997], [-18.425, 4.256, 19.005], [-13.523, 1.517, 19.04], [-8.599, 4.271, 19.035], [-0.216, 1.476, 19.007], [-14.931, 4.281, 19.042], [-10.011, 1.511, 19.034], [-5.1, 4.246, 18.995], [-1.958, 4.053, 19.079], [-16.685, 1.318, 19.108], [-11.769, 4.104, 19.132], [-6.844, 1.305, 19.097], [-1.958, 2.335, 20.27], [-16.686, 5.13, 20.284], [-11.77, 2.366, 20.284], [-6.84, 5.12, 20.275], [-0.353, 5.104, 20.271], [-15.067, 2.368, 20.289], [-10.143, 5.136, 20.286], [-5.225, 2.335, 20.269], [-3.568, 5.102, 20.263], [-18.298, 2.343, 20.287], [-13.392, 5.144, 20.291], [-8.459, 2.351, 20.276], [-1.962, 0.603, 21.452], [-16.687, 3.402, 21.462], [-11.769, 0.624, 21.446], [-6.843, 3.383, 21.443], [-0.22, 3.196, 21.547], [-14.935, 0.458, 21.545], [-10.0, 3.222, 21.534], [-5.095, 0.415, 21.535], [-3.696, 3.184, 21.536], [-18.433, 0.426, 21.551], [-13.524, 3.228, 21.546], [-8.595, 0.442, 21.526], [-18.309, 4.179, 22.852], [-13.401, 1.43, 22.811], [-8.463, 4.181, 22.803], [-3.581, 1.378, 22.839], [-5.216, 4.164, 22.827], [-0.343, 1.396, 22.855], [-15.065, 4.203, 22.824], [-10.129, 1.407, 22.799]]}}, {"contact_face": "(010)", "contact_strains_percent": [1.4, 0.9], "area_angstrom2": 87.0, "formula": "C44Ge57Nb60Si57", "electron_barrier_eV": 0.86, "hole_barrier_eV": 0.18, "interface_energy_J_per_m2": 1.2, "k_mesh": [6, 2, 1], "largest_force_eV_per_angstrom": 0.062, "relaxation_settled": true, "thickest_mixed_layer_angstrom": 0.0, "contact_atoms": 104, "contact_atoms_over_3.6_angstrom_from_the_semiconductors": 67, "structure_from_the_learned_potential": {"lattice_angstrom": [[0.0, 5.545, 0.0], [-15.682, 0.0, 0.0], [-0.559, -1.744, 43.129]], "species": ["C", "C", "C", "C", "C", "C", "Nb", "Nb", "Nb", "Nb", "Nb", "Nb", "Nb", "Nb", "Nb", "Nb", "Nb", "C", "C", "Nb", "C", "C", "C", "C", "Nb", "Nb", "Nb", "Nb", "Nb", "Nb", "Si", "Si", "Si", "Ge", "Ge", "Si", "Si", "Ge", "Ge", "Ge", "Ge", "Si", "Si", "Ge", "Ge", "Si", "Si", "Si", "Si", "Ge", "Ge", "Si", "Si", "Ge", "Ge", "Si", "Si", "Si", "Si", "Ge", "Ge", "Ge", "Ge", "Si", "Si", "Si", "Si", "Ge", "Ge", "Ge", "Ge", "Si", "Si", "Si", "Si", "Ge", "Ge", "Ge", "Ge", "Si", "Si", "Si", "Si", "Ge", "Ge", "Ge", "Ge", "Si", "Si", "Si", "Si", "Ge", "Ge", "Ge", "Ge", "Si", "Si", "Si", "Si", "Ge", "Ge", "Ge", "Ge", "Si", "Si", "Si", "Si", "Ge", "Ge", "Ge", "Ge", "Ge", "Ge", "Si", "Si", "Ge", "Si", "Ge", "Si", "Ge", "Si", "Si", "Si", "Ge", "Ge", "Ge", "Si", "Ge", "Ge", "Si", "Si", "Si", "Ge", "Si", "Ge", "Ge", "Si", "Ge", "Ge", "Si", "Ge", "Si", "Ge", "Si", "C", "C", "Nb", "Nb", "Nb", "Nb", "Nb", "Nb", "C", "C", "C", "C", "C", "C", "Nb", "Nb", "Nb", "Nb", "Nb", "Nb", "Nb", "Nb", "Nb", "Nb", "Nb", "Nb", "C", "C", "C", "C", "C", "C", "Nb", "Nb", "Nb", "C", "C", "C", "Nb", "Nb", "Nb", "C", "C", "C", "C", "C", "C", "Nb", "Nb", "Nb", "Nb", "Nb", "Nb", "Nb", "Nb", "Nb", "Nb", "Nb", "Nb", "C", "C", "C", "C", "C", "C", "Nb", "Nb", "Nb", "C", "C", "C", "Nb", "Nb", "Nb"], "cartesian_positions_angstrom": [[-4.239, 2.534, -16.566], [-6.852, 0.671, -16.56], [-9.472, 4.352, -16.556], [-1.639, 4.366, -16.529], [-12.062, 2.531, -16.524], [-14.695, 0.678, -16.495], [-13.427, 4.354, -16.468], [-5.521, 4.394, -16.486], [-0.281, 2.55, -16.469], [-2.976, 0.65, -16.472], [-8.187, 2.498, -16.475], [-10.728, 0.692, -16.46], [-2.947, 3.433, -15.119], [-8.136, 5.253, -15.09], [-10.776, 3.439, -15.1], [-5.551, 1.643, -15.073], [-0.325, 5.337, -14.993], [-6.857, 3.444, -14.983], [-4.284, 5.272, -14.974], [-13.36, 1.585, -14.976], [-1.659, 1.6, -14.971], [-14.707, 3.452, -14.951], [-9.402, 1.617, -14.961], [-12.044, 5.285, -14.943], [-13.347, 4.38, -13.541], [-0.415, 2.541, -13.54], [-3.013, 0.697, -13.508], [-5.699, 4.507, -13.515], [-10.652, 0.654, -13.501], [-7.989, 2.371, -13.491], [-14.627, 0.772, -12.66], [-5.023, 2.158, -12.408], [-12.456, 2.198, -12.373], [-8.418, 4.81, -12.318], [-1.083, 4.748, -12.21], [-9.972, 2.494, -11.711], [-2.382, 2.468, -11.703], [-11.409, 4.409, -11.653], [-3.786, 4.42, -11.633], [-5.828, 1.399, -10.037], [-13.62, 1.35, -10.011], [-7.852, 5.59, -10.019], [-0.071, 5.61, -10.0], [-9.788, 1.384, -9.617], [-1.992, 1.423, -9.609], [-11.717, 5.512, -9.606], [-3.93, 5.561, -9.582], [-5.902, 2.736, -7.979], [-13.738, 2.734, -7.978], [-15.656, 4.2, -7.975], [-7.803, 4.2, -7.978], [-9.754, 2.815, -7.757], [-1.938, 2.839, -7.746], [-3.956, 4.117, -7.732], [-11.773, 4.094, -7.737], [-11.78, 0.021, -5.857], [-7.816, -0.026, -5.931], [-3.944, 0.027, -5.848], [0.023, -0.024, -5.928], [-13.741, 1.414, -5.928], [-9.772, 1.366, -5.857], [-5.902, 1.416, -5.93], [-1.936, 1.37, -5.859], [-9.802, 2.772, -3.921], [-5.881, 2.772, -3.921], [-1.96, 2.772, -3.921], [-13.722, 2.772, -3.921], [-11.762, 4.158, -3.921], [-7.841, 4.158, -3.921], [-3.921, 4.158, -3.921], [0.0, 4.158, -3.921], [-7.841, 0.0, -1.96], [-3.921, 0.0, -1.96], [0.0, 0.0, -1.96], [-11.762, 0.0, -1.96], [-9.802, 1.386, -1.96], [-5.881, 1.386, -1.96], [-1.96, 1.386, -1.96], [-13.722, 1.386, -1.96], [-5.881, 2.772, 0.0], [-1.96, 2.772, 0.0], [-13.722, 2.772, 0.0], [-9.802, 2.772, 0.0], [-7.841, 4.158, 0.0], [-3.921, 4.158, 0.0], [0.0, 4.158, 0.0], [-11.762, 4.158, 0.0], [-3.921, 0.0, 1.96], [0.0, 0.0, 1.96], [-11.762, 0.0, 1.96], [-7.841, 0.0, 1.96], [-5.881, 1.386, 1.96], [-1.96, 1.386, 1.96], [-13.722, 1.386, 1.96], [-9.802, 1.386, 1.96], [-1.96, 2.772, 3.921], [-13.722, 2.772, 3.921], [-9.802, 2.772, 3.921], [-5.881, 2.772, 3.921], [-3.921, 4.158, 3.921], [0.0, 4.158, 3.921], [-11.762, 4.158, 3.921], [-7.841, 4.158, 3.921], [-0.02, -0.003, 5.874], [-11.76, 0.007, 5.87], [-7.825, -0.0, 5.884], [-3.934, -0.023, 5.932], [-1.984, 1.381, 5.881], [-13.729, 1.371, 5.857], [-9.789, 1.384, 5.875], [-5.873, 1.403, 5.926], [-0.017, 4.126, 7.809], [-11.765, 4.156, 7.817], [-13.728, 2.769, 7.792], [-9.802, 2.792, 7.818], [-7.83, 4.183, 7.862], [-1.989, 2.739, 7.86], [-3.933, 4.166, 7.954], [-5.875, 2.765, 7.942], [-13.714, 1.372, 9.723], [-15.648, 5.485, 9.773], [-7.853, 0.101, 9.779], [-11.78, 5.523, 9.788], [-9.863, 1.434, 9.783], [-1.957, 1.296, 9.792], [-5.861, 1.419, 9.978], [-3.935, 5.496, 10.006], [-7.863, 4.216, 11.643], [-15.645, 4.011, 11.682], [-9.879, 2.916, 11.687], [-1.95, 2.69, 11.702], [-13.65, 2.651, 11.745], [-11.904, 4.327, 11.893], [-5.95, 2.814, 11.989], [-3.874, 4.08, 12.028], [-13.061, 0.853, 13.354], [-15.682, 5.324, 13.651], [-9.388, 1.769, 13.707], [-1.708, 1.467, 13.713], [-7.923, 5.288, 13.771], [-6.616, 2.018, 14.294], [-3.507, 4.714, 14.437], [-12.71, 3.625, 14.763], [-10.155, 5.191, 14.843], [-4.741, 3.537, 15.449], [-15.34, 1.773, 15.6], [-3.586, 1.786, 15.597], [-0.823, 3.432, 15.615], [-5.958, 5.254, 15.617], [-11.36, 1.696, 15.637], [-8.607, 3.459, 15.65], [-14.114, 5.564, 15.707], [-2.196, 2.62, 17.084], [-7.375, 4.468, 17.1], [-10.02, 2.593, 17.101], [-12.646, 0.803, 17.126], [-4.789, 0.768, 17.116], [-15.305, 4.496, 17.15], [-6.083, 2.648, 17.144], [-11.369, 4.5, 17.176], [-13.965, 2.631, 17.209], [-3.474, 4.423, 17.244], [-8.728, 0.688, 17.244], [-0.851, 0.87, 17.297], [-6.073, 5.428, 18.597], [-3.516, 1.648, 18.61], [-8.747, 3.483, 18.606], [-11.307, 1.744, 18.624], [-0.866, 3.616, 18.643], [-13.969, 5.377, 18.662], [-10.025, 5.383, 18.674], [-4.797, 3.534, 18.679], [-7.418, 1.671, 18.682], [-12.626, 3.575, 18.704], [-15.259, 1.726, 18.732], [-2.185, 5.404, 18.74], [-11.245, 4.372, 20.263], [-0.802, 0.674, 20.309], [-6.031, 2.507, 20.248], [-15.258, 4.48, 20.295], [-4.799, 0.775, 20.269], [-10.023, 2.622, 20.266], [-14.02, 2.744, 20.288], [-3.579, 4.579, 20.284], [-8.8, 0.878, 20.276], [-12.637, 3.554, 21.857], [-2.187, 5.399, 21.863], [-7.413, 1.699, 21.834], [-15.248, 1.71, 21.883], [-4.806, 3.544, 21.852], [-10.028, 5.397, 21.857], [-13.967, 5.339, 21.962], [-3.513, 1.642, 21.942], [-8.742, 3.485, 21.932], [-11.316, 1.767, 21.94], [-0.853, 3.62, 21.969], [-6.086, 5.46, 21.934], [-13.964, 2.568, 23.356], [-3.515, 4.412, 23.336], [-8.739, 0.712, 23.326], [-11.311, 4.537, 23.336], [-0.854, 0.845, 23.359], [-6.089, 2.688, 23.321], [-15.25, 4.478, 23.452], [-4.802, 0.777, 23.414], [-10.026, 2.623, 23.416], [-12.642, 0.775, 23.444], [-2.181, 2.632, 23.444], [-7.415, 4.472, 23.424], [-11.248, 1.587, 24.994], [-0.805, 3.445, 25.036], [-6.028, 5.288, 24.992], [-15.25, 1.706, 25.028], [-4.809, 3.547, 25.001], [-10.019, 5.396, 25.006], [-14.015, 5.505, 25.045], [-3.574, 1.814, 24.988], [-8.802, 3.656, 24.991]]}, "structure_relaxed_in_r2scan": {"lattice_angstrom": [[0.0, 5.545, 0.0], [-15.682, 0.0, 0.0], [-0.555, -1.722, 43.115]], "species": ["C", "C", "C", "C", "C", "C", "Nb", "Nb", "Nb", "Nb", "Nb", "Nb", "Nb", "Nb", "Nb", "Nb", "Nb", "C", "C", "Nb", "C", "C", "C", "C", "Nb", "Nb", "Nb", "Nb", "Nb", "Nb", "Si", "Si", "Si", "Ge", "Ge", "Si", "Si", "Ge", "Ge", "Ge", "Ge", "Si", "Si", "Ge", "Ge", "Si", "Si", "Si", "Si", "Ge", "Ge", "Si", "Si", "Ge", "Ge", "Si", "Si", "Si", "Si", "Ge", "Ge", "Ge", "Ge", "Si", "Si", "Si", "Si", "Ge", "Ge", "Ge", "Ge", "Si", "Si", "Si", "Si", "Ge", "Ge", "Ge", "Ge", "Si", "Si", "Si", "Si", "Ge", "Ge", "Ge", "Ge", "Si", "Si", "Si", "Si", "Ge", "Ge", "Ge", "Ge", "Si", "Si", "Si", "Si", "Ge", "Ge", "Ge", "Ge", "Si", "Si", "Si", "Si", "Ge", "Ge", "Ge", "Ge", "Ge", "Ge", "Si", "Si", "Ge", "Si", "Ge", "Si", "Ge", "Si", "Si", "Si", "Ge", "Ge", "Ge", "Si", "Ge", "Ge", "Si", "Si", "Si", "Ge", "Si", "Ge", "Ge", "Si", "Ge", "Ge", "Si", "Ge", "Si", "Ge", "Si", "C", "C", "Nb", "Nb", "Nb", "Nb", "Nb", "Nb", "C", "C", "C", "C", "C", "C", "Nb", "Nb", "Nb", "Nb", "Nb", "Nb", "Nb", "Nb", "Nb", "Nb", "Nb", "Nb", "C", "C", "C", "C", "C", "C", "Nb", "Nb", "Nb", "C", "C", "C", "Nb", "Nb", "Nb", "C", "C", "C", "C", "C", "C", "Nb", "Nb", "Nb", "Nb", "Nb", "Nb", "Nb", "Nb", "Nb", "Nb", "Nb", "Nb", "C", "C", "C", "C", "C", "C", "Nb", "Nb", "Nb", "C", "C", "C", "Nb", "Nb", "Nb"], "cartesian_positions_angstrom": [[-4.251, 2.504, -16.551], [-6.861, 0.644, -16.56], [-9.472, 4.33, -16.551], [-1.638, 4.338, -16.523], [-12.079, 2.502, -16.522], [-14.7, 0.648, -16.498], [-13.426, 4.331, -16.438], [-5.525, 4.361, -16.475], [-0.292, 2.512, -16.438], [-2.975, 0.624, -16.458], [-8.195, 2.472, -16.474], [-10.747, 0.663, -16.456], [-2.958, 3.408, -15.098], [-8.15, 5.234, -15.064], [-10.773, 3.422, -15.095], [-5.559, 1.598, -15.055], [-0.327, 5.277, -14.972], [-6.861, 3.412, -15.001], [-4.289, 5.244, -14.982], [-13.385, 1.573, -14.957], [-1.652, 1.57, -14.975], [-14.705, 3.427, -14.947], [-9.419, 1.584, -14.988], [-12.065, 5.259, -14.958], [-13.334, 4.371, -13.508], [-0.432, 2.484, -13.509], [-3.011, 0.652, -13.522], [-5.659, 4.426, -13.525], [-10.69, 0.664, -13.519], [-8.081, 2.408, -13.514], [-14.64, 0.726, -12.595], [-4.924, 2.146, -12.376], [-12.488, 2.172, -12.313], [-8.599, 4.783, -12.282], [-1.091, 4.728, -12.185], [-10.008, 2.477, -11.689], [-2.381, 2.435, -11.678], [-11.432, 4.431, -11.596], [-3.791, 4.41, -11.603], [-5.835, 1.42, -10.04], [-13.622, 1.377, -9.999], [-7.847, 5.57, -9.988], [-0.068, 5.606, -9.986], [-9.761, 1.399, -9.588], [-2.006, 1.403, -9.581], [-11.705, 5.554, -9.548], [-3.953, 5.561, -9.551], [-5.905, 2.733, -7.954], [-13.736, 2.751, -7.947], [-15.661, 4.204, -7.958], [-7.8, 4.206, -7.947], [-9.749, 2.829, -7.735], [-1.945, 2.843, -7.739], [-3.967, 4.11, -7.715], [-11.771, 4.099, -7.718], [-11.776, 0.025, -5.847], [-7.816, -0.015, -5.914], [-3.942, 0.028, -5.842], [0.019, -0.015, -5.921], [-13.741, 1.407, -5.921], [-9.774, 1.368, -5.85], [-5.901, 1.409, -5.918], [-1.94, 1.373, -5.856], [-9.802, 2.772, -3.921], [-5.881, 2.772, -3.921], [-1.96, 2.772, -3.921], [-13.722, 2.772, -3.921], [-11.762, 4.158, -3.921], [-7.841, 4.158, -3.921], [-3.921, 4.158, -3.921], [0.0, 4.158, -3.921], [-7.841, 0.0, -1.96], [-3.921, 0.0, -1.96], [0.0, 0.0, -1.96], [-11.762, 0.0, -1.96], [-9.802, 1.386, -1.96], [-5.881, 1.386, -1.96], [-1.96, 1.386, -1.96], [-13.722, 1.386, -1.96], [-5.881, 2.772, 0.0], [-1.96, 2.772, 0.0], [-13.722, 2.772, 0.0], [-9.802, 2.772, 0.0], [-7.841, 4.158, 0.0], [-3.921, 4.158, 0.0], [0.0, 4.158, 0.0], [-11.762, 4.158, 0.0], [-3.921, 0.0, 1.96], [0.0, 0.0, 1.96], [-11.762, 0.0, 1.96], [-7.841, 0.0, 1.96], [-5.881, 1.386, 1.96], [-1.96, 1.386, 1.96], [-13.722, 1.386, 1.96], [-9.802, 1.386, 1.96], [-1.96, 2.772, 3.921], [-13.722, 2.772, 3.921], [-9.802, 2.772, 3.921], [-5.881, 2.772, 3.921], [-3.921, 4.158, 3.921], [0.0, 4.158, 3.921], [-11.762, 4.158, 3.921], [-7.841, 4.158, 3.921], [-0.016, 0.001, 5.868], [-11.758, 0.012, 5.868], [-7.823, 0.006, 5.874], [-3.927, -0.013, 5.922], [-1.978, 1.386, 5.877], [-13.727, 1.374, 5.859], [-9.788, 1.387, 5.87], [-5.872, 1.404, 5.921], [-0.01, 4.139, 7.804], [-11.764, 4.159, 7.81], [-13.724, 2.779, 7.788], [-9.798, 2.804, 7.802], [-7.828, 4.19, 7.844], [-1.977, 2.749, 7.849], [-3.924, 4.167, 7.932], [-5.87, 2.783, 7.921], [-13.712, 1.394, 9.727], [-15.642, 5.512, 9.754], [-7.837, 0.112, 9.754], [-11.775, 5.548, 9.761], [-9.852, 1.432, 9.749], [-1.962, 1.304, 9.772], [-5.848, 1.429, 9.942], [-3.934, 5.507, 9.967], [-7.834, 4.208, 11.605], [-15.656, 4.051, 11.652], [-9.854, 2.922, 11.625], [-1.955, 2.718, 11.66], [-13.65, 2.68, 11.751], [-11.869, 4.331, 11.861], [-5.927, 2.806, 11.964], [-3.866, 4.12, 12.008], [-12.951, 0.91, 13.375], [-15.877, 5.224, 13.688], [-9.409, 1.788, 13.669], [-1.641, 1.587, 13.716], [-7.956, 5.28, 13.726], [-6.639, 2.0, 14.254], [-3.378, 4.761, 14.428], [-12.705, 3.621, 14.621], [-10.158, 5.201, 14.825], [-4.71, 3.578, 15.484], [-15.348, 1.747, 15.621], [-3.586, 1.81, 15.582], [-0.84, 3.424, 15.641], [-5.976, 5.243, 15.602], [-11.345, 1.692, 15.63], [-8.621, 3.463, 15.643], [-14.149, 5.585, 15.671], [-2.213, 2.599, 17.118], [-7.369, 4.464, 17.115], [-10.022, 2.605, 17.106], [-12.657, 0.797, 17.122], [-4.791, 0.761, 17.12], [-15.294, 4.498, 17.139], [-6.098, 2.639, 17.141], [-11.377, 4.501, 17.19], [-13.966, 2.616, 17.201], [-3.478, 4.409, 17.252], [-8.716, 0.684, 17.235], [-0.867, 0.86, 17.291], [-6.079, 5.419, 18.603], [-3.526, 1.641, 18.615], [-8.733, 3.487, 18.597], [-11.306, 1.736, 18.605], [-0.872, 3.616, 18.632], [-13.974, 5.366, 18.641], [-10.029, 5.381, 18.679], [-4.809, 3.527, 18.694], [-7.411, 1.678, 18.689], [-12.632, 3.574, 18.703], [-15.264, 1.707, 18.733], [-2.197, 5.397, 18.753], [-11.25, 4.355, 20.263], [-0.802, 0.661, 20.319], [-6.038, 2.499, 20.256], [-15.262, 4.471, 20.291], [-4.804, 0.766, 20.277], [-10.028, 2.621, 20.266], [-14.029, 2.737, 20.286], [-3.579, 4.581, 20.292], [-8.803, 0.881, 20.271], [-12.644, 3.549, 21.847], [-2.188, 5.39, 21.863], [-7.42, 1.693, 21.83], [-15.255, 1.705, 21.87], [-4.808, 3.54, 21.852], [-10.029, 5.389, 21.842], [-13.964, 5.33, 21.966], [-3.513, 1.635, 21.946], [-8.742, 3.474, 21.934], [-11.329, 1.762, 21.94], [-0.861, 3.607, 21.973], [-6.091, 5.455, 21.94], [-13.974, 2.564, 23.344], [-3.515, 4.412, 23.329], [-8.738, 0.708, 23.31], [-11.314, 4.525, 23.32], [-0.858, 0.832, 23.349], [-6.099, 2.679, 23.314], [-15.252, 4.47, 23.457], [-4.806, 0.774, 23.426], [-10.031, 2.616, 23.421], [-12.646, 0.768, 23.442], [-2.185, 2.624, 23.446], [-7.419, 4.467, 23.423], [-11.25, 1.578, 24.988], [-0.808, 3.431, 25.036], [-6.036, 5.279, 24.99], [-15.254, 1.699, 25.016], [-4.808, 3.543, 24.986], [-10.029, 5.389, 24.985], [-14.021, 5.509, 25.039], [-3.576, 1.814, 24.99], [-8.801, 3.655, 24.986]]}}], "notes_on_the_results": {"notes": ["the search could add or remove atoms at the chemical potentials given, as if from a reservoir, and the interface energy includes what that gained; had the two crystals been their only source, with pure elements left over, the same cells would give 1.55 J/m², or less if those elements reacted in turn"]}, "run_times": ["structure search with the learned potential PET-MAD, 7 runs (205 to 256 atoms): 788 to 1,581 s each on 16 vCPUs (AMD EPYC).", "r²SCAN relaxation in our DFT code, 2 runs (248 to 256 atoms): 396 to 649 s each on 60 vCPUs (Intel Xeon).", "r²SCAN single point in our DFT code (256 atoms): 525 s on 60 vCPUs (AMD EPYC).", "r²SCAN relaxation in our DFT code, 2 runs (211 to 218 atoms): 482 to 675 s each on 16 vCPUs (AMD EPYC, Intel Xeon).", "r²SCAN single point in our DFT code, 3 runs (211 to 248 atoms): 204 to 378 s each on 60 vCPUs (Intel Xeon)."]}